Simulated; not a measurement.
{"formula": "SrRu2Ga3", "space_group": "Cmcm", "property": "relaxed structure and formation energy", "method": {"name": "r²SCAN", "program": "dft", "known_error": "On alloys and other crystals with few anions or none in our tests, it missed measured formation enthalpies by 0.05 eV per atom and volumes by 1.5% on average. Its competing phases and elements may have used any of our builds. Put on one zero, their energies agreed within 0.13 meV per atom in nine of ten, but about one magnetic run in fifty ended in another state."}, "notes": ["A learned potential took the relaxation's first steps, and DFT finished it. No distortion of lower symmetry was looked for, except any that an order of spins or orbitals brings, so the crystal may be unstable against one.", "The hull is built from a list of measured and predicted phases of these elements, in the same method. Most of those were relaxed by a learned potential and then loosely by DFT, which in a few left the potential's cell as it was.", "In our tests the cohesive energies of 22 transition metals missed by 0.4 eV per atom on average, and a compound carries its elements' errors in proportion.", "The states at the Fermi level are averaged over about 0.1 eV.", "A label such as Ga1 counts that element's sites, in the structure's order.", "The formation energy is relative to fcc Sr (ferromagnetic in r²SCAN, unlike the real metal; the moments lower that metal by about 8 meV per Sr atom), hcp Ru and α-Ga.", "Our list of phases has no other structure of this formula, so none was compared."], "structure": {"cell": {"a": 10.107, "b": 7.751, "c": 5.77}, "sites": [["Sr", "4c", 0, 0.1561, 0.25], ["Ru", "8e", 0.3007, 0, 0], ["Ga", "4c", 0, 0.5552, 0.25], ["Ga", "8g", 0.1988, 0.7757, 0.25]], "relaxed_in": "r²SCAN", "before_relaxation": {"source": "a calculated one from the Open Quantum Materials Database", "space_group": "Cmcm", "cell": {"a": 10.12, "b": 7.867, "c": 5.805}, "sites": [["Sr", "4c", 0, 0.1546, 0.25], ["Ru", "8e", 0.2985, 0, 0], ["Ga", "4c", 0, 0.5492, 0.25], ["Ga", "8g", 0.1982, 0.7746, 0.25]]}}, "values": {"formation_energy_eV_per_atom": -0.425, "energy_above_hull_meV_per_atom": 0, "cohesive_energy_eV_per_atom": 4.24, "band_gap_eV": 0.0, "states_at_fermi_level_per_eV_per_atom": 0.52, "unenhanced_sommerfeld_coefficient_mJ_per_K2_per_mol_of_atoms": 1.24, "density_g_per_cm3": 7.33, "volume_Å3_per_atom": 18.83, "magnetic_order": "none", "dimensions_of_bonding": 3, "is_polar": false, "nearest_neighbours_Å": {"Ru–Ga": 2.48, "Sr–Ga": 3.09}, "neighbours": {"Sr": "11 Ga at 3.09 to 3.65 Å, 8 Ru (4 at 3.57 and 4 at 3.64 Å) and 2 Sr at 3.77 Å", "Ru": "6 Ga (2 at 2.48, 2 at 2.51 and 2 at 2.58 Å), 2 Ru at 2.88 Å and 4 Sr (2 at 3.57 and 2 at 3.64 Å)", "Ga1": "4 Ru at 2.51 Å, 4 Ga (2 at 2.64 and 2 at 3.01 Å) and 3 Sr (1 at 3.09 and 2 at 3.65 Å)", "Ga2": "4 Ru (2 at 2.48 and 2 at 2.58 Å), 3 Ga (1 at 2.64 and 2 at 3.09 Å) and 4 Sr (1 at 3.18, 2 at 3.56 and 1 at 3.57 Å)"}, "lowest_mixture_of_other_formulas": [{"formula": "SrGa2", "space_group": "P6/mmm", "share_of_atoms": 0.5, "formation_energy_eV_per_atom": -0.602, "structure_is_from": "the Materials Project"}, {"formula": "RuGa2", "space_group": "Fddd", "share_of_atoms": 0.25, "formation_energy_eV_per_atom": -0.439, "structure_is_from": "the Materials Project"}, {"formula": "Ru", "share_of_atoms": 0.25}], "energy_above_that_mixture_meV_per_atom": -14}, "notes_on_the_results": {"notes": ["The relaxed crystal is itself among the listed phases, one from OQMD.", "No lower state came from starting with parallel or opposed spins. The first, coarse run had moments, which died in the relaxation."]}, "run_times": {"relaxation_and_ground_state": ["The learned potential PET-MAD, first guess at the structure, which DFT may not use (12 atoms): 11 s on 4 vCPUs (AMD EPYC).", "r²SCAN single point, 8 runs (12 atoms): from 14 s (150 k-points, light settings) to 36 s (144 k-points, spin-polarised, light settings) on 4 vCPUs (AMD EPYC), summing to 2.9 min.", "r²SCAN single point, 4 runs: from 10 s (12 atoms, 420 k-points) to 13 s (24 atoms, 72 k-points, spin-polarised, light settings) on 16 vCPUs, summing to 44 s.", "r²SCAN relaxation, 2 runs (12 atoms, 180 k-points, spin-polarised, 7 steps): 28 s each on 16 vCPUs (AMD EPYC).", "r²SCAN single point with band energies (12 atoms, 192 k-points, bands at 197 k-points): 14 s on 16 vCPUs (AMD EPYC).", "Together these used 43 vCPU-minutes."]}}